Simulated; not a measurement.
{"subject": "a clean grain boundary", "material": "HfO2 (monoclinic)", "boundary": "(122) twin boundary", "method": "Plane-wave PAW DFT in our DFT code, at 0 K, without vibrations or spin–orbit coupling. The cell is a periodic bicrystal of 216 atoms, with two equivalent boundaries about 15 Å apart. r²SCAN relaxed its atoms (to 0.01 eV/Å, from a shaken start in place of the program's test for saddles) and its third vector, with the other two held at r²SCAN's bulk lattice. The boundary's energy is the bicrystal's excess over the perfect crystal, on the same k-points in the plane. The work of separation is the energy to part one boundary into two faces in the same repeat, so it has no plastic work and no larger reconstruction. The faces are as the cut leaves them, and may keep part of the boundary. r²SCAN relaxed the faces on a coarser mesh, and their energy is on the bicrystal's. The values in HSE06 and PBEsol are single points on r²SCAN's structures, scaled evenly to each method's own bulk volume. The bicrystal's mesh has 5 k-points (4 in HSE06), a Gaussian smearing of 0.01 eV is extrapolated to none, and the smooth cutoff's middle is 540 eV in r²SCAN, 510 eV in HSE06 and 510 eV in PBEsol. The search for lower electronic states was on for these energies.", "search": "Potentials only proposed the structures. 5,533 trials, many with annealing, varied the grains' slide and the boundary's number of atoms, in one coincidence cell alone, at the crystal's own composition. Most ran on the learned potential NEP89, and the learned potential PET-MAD ranked the best. The first two searches, which were independent, ended on the same energy. r²SCAN relaxed 3 candidates, and this is the lowest that ended soundly, or the simplest within 0.003 J/m² plus 0.7% of it. The cut is the weakest that the potential found among 62 from an anneal on formal charges, with the two weakest compared in r²SCAN.", "lab_check": "Too few measurements could be compared to pass or fail our energies of oxides' boundaries. The mean error of r²SCAN was 0.83 J/m² for 2 loosely measured polycrystals, MgO and Al₂O₃ (45% of their size). Two or three ordered boundaries stood for each.", "our_tests": "These are of samples from all our crystals. Of 62 boundaries searched again, about three times as long and from other seeds, 4 fell by 3 to 5% in energy and no other by over 1%. In 30, grains 1.7 times as thick changed the energy by 1.3% on average (at most 6.5%), and the excess volume by 0.03 Å (10% of its mean). Relaxing 13 again, with no symmetry and the program's own tolerances and test for saddles, left 12 within 0.5%, while one grain of the other transformed. On six, VASP's r²SCAN was within 3% of our DFT code's in the work of separation, and in the energy within 4%, or 0.003 J/m² for a twin of 0.02.", "doubts": ["Its work of separation is an upper bound, as a larger repeat or a further search may find a weaker cut."], "geometry": {"relation": "The upper grain is the lower one turned by 180° about the boundary's normal.", "disorientation_deg": 100, "lower_grain's_directions": {"x": "[01-1]"}, "r²SCAN_lattice_constants_A": [5.113, 5.182, 5.295], "r²SCAN_beta_deg": 99.5, "space_group": "P2₁/c", "in_series": ["twins by 180° about the boundary's normal"]}, "boundary_energy_J_m2": {"r²SCAN": 1.321, "HSE06": 1.342, "PBEsol": 1.259}, "work_of_separation_J_m2": {"r²SCAN": 2.22, "HSE06": 1.94, "PBEsol": 2.09}, "agreement": "The methods agree on the sign of the boundary's energy, and span 6% of r²SCAN's value. The methods agree on the sign of the work of separation, and span 13% of r²SCAN's value.", "r²SCAN_plain_faces": {"about": "r²SCAN relaxed the perfect crystal's slab, 14 Å thick or more and in its smallest repeat, at the flat cut on this plane that the potential found weakest. Where the grains' planes differ, it's the mean of their two slabs. Those faces may be polar, and then lie far above the reconstructed ones that a real crystal would have. The work to those faces is the work of that cleaving less the boundary's energy.", "work_of_cleaving_the_perfect_crystal_J_m2": 3.49, "work_of_separation_to_those_faces_J_m2": 2.17}, "r²SCAN_form": {"about": "A bond joins unlike atoms within 2.81 Å, so any between like atoms go uncounted. An atom is disturbed if its nearest shells, of twelve or more atoms, lie, as a root mean square, over a tenth of the shortest bond from their places in either grain. A hole's radius is the distance from its middle to the nearest nucleus. Counts are for one boundary.", "excess_volume_A3_per_A2": 0.06, "repeat_in_coincidence_cells": 1, "repeat's_area_A2": 83.0, "the_boundary's_plane_is": "a glide plane", "disturbed_atoms_per_nm2": 53.0, "net_bonds_missing_per_nm2": 7.2, "bonds_cut_in_separation_per_nm2": 14.5, "shortest_distances_A": {"bicrystal": {"Hf–Hf": 3.27, "Hf–O": 1.94, "O–O": 2.46}, "bulk": {"Hf–Hf": 3.31, "Hf–O": 2.04, "O–O": 2.53}}, "roomiest_hole's_radius_A": {"bicrystal": 2.11, "bulk": 2.03}}, "r²SCAN_sites": {"about": "The 12 most disturbed of the boundary's unlike sites, and then the bulk's. The bulk's charges and moments are each element's mean.", "columns": ["element", "height_over_the_boundary_A", "in_each_repeat", "bonds", "shortest_bond_A", "mean_bond_A", "voronoi_volume_A3", "bader_charge_e"], "rows": [["O", 0.78, 2, 2, 1.94, 1.95, 13.4, -1.31], ["O", 1.18, 2, 3, 2.03, 2.07, 12.1, -1.34], ["O", 0.67, 2, 3, 2.11, 2.14, 14.2, -1.36], ["Hf", 1.05, 2, 6, 2.03, 2.14, 10.5, 2.73], ["O", 0.01, 2, 4, 2.15, 2.2, 11.9, -1.38], ["Hf", 1.42, 2, 6, 1.97, 2.1, 10.4, 2.69], ["Hf", 2.16, 2, 7, 2.06, 2.15, 9.0, 2.73], ["O", 0.01, 2, 4, 2.16, 2.27, 13.5, -1.42], ["Hf", 0.58, 2, 6, 1.94, 2.1, 9.4, 2.69], ["O", 1.6, 2, 4, 2.08, 2.15, 11.4, -1.37], ["O", 2.43, 2, 3, 2.07, 2.11, 13.2, -1.35], ["O", 1.64, 2, 3, 2.11, 2.13, 13.1, -1.36], ["Hf", "bulk", null, 7, 2.04, 2.15, 9.2, 2.73], ["O", "bulk", null, 4, 2.14, 2.2, 12.2, -1.36], ["O", "bulk", null, 3, 2.04, 2.08, 13.2, -1.36]]}, "band_edges_eV": {"about": "The bicrystal's levels are of its sampled k-points alone, which can miss their extremes by tenths of an eV, and a level within about 0.05 eV of an edge can't be told from it. The grains' edges are the perfect crystal's, aligned by the potentials at the atoms in their middles, and where the grains differ, the edge nearer to midgap is taken, and their offset alone narrows the cell's gap. A level beyond its edge, or a gap wider than the crystal's, comes from that sampling or the thin grains, and means only that no level was found in the gap there.", "r²SCAN": {"gap": 4.55, "the_perfect_crystal's_gap": 4.59, "highest_filled_level_over_the_valence_edge": 0.06, "lowest_empty_level_over_the_conduction_edge": 0.03}, "HSE06": {"gap": 5.66, "the_perfect_crystal's_gap": 5.68, "highest_filled_level_over_the_valence_edge": 0.05, "lowest_empty_level_over_the_conduction_edge": 0.03}, "PBEsol": {"gap": 4.03, "the_perfect_crystal's_gap": 3.97, "highest_filled_level_over_the_valence_edge": 0.05, "lowest_empty_level_over_the_conduction_edge": 0.11}}, "r²SCAN_other_forms": [{"repeat_in_coincidence_cells": 1, "boundary_energy_J_m2": 1.345, "excess_volume_A3_per_A2": 0.24}, {"repeat_in_coincidence_cells": 1, "boundary_energy_J_m2": 1.354, "excess_volume_A3_per_A2": 0.13}], "r²SCAN_structure": {"about": "The relaxed bicrystal, in Cartesian Å. One boundary lies at z = 15.06, and the other at about 0.", "cell": [[7.409, 0.0, 0.0], [2.421, 11.206, 0.0], [0.0, 0.0, 30.114]], "atoms": ["O 7.78 1.78 0.01", "O 4.10 2.27 0.01", "Hf 3.33 6.67 0.58", "O 6.71 4.58 0.67", "Hf 7.29 6.62 0.71", "O 7.81 10.97 0.78", "Hf 5.21 9.44 1.05", "O 2.79 0.26 1.18", "Hf 8.95 9.48 1.42", "O 7.07 8.60 1.60", "O 2.20 2.99 1.64", "O 1.61 6.02 1.67", "O 3.49 8.50 1.74", "O 4.10 5.25 1.79", "O 5.90 2.42 1.96", "Hf 3.90 1.76 2.16", "Hf 0.54 1.86 2.33", "O 2.41 11.07 2.43", "O 6.46 6.39 2.63", "Hf 5.81 4.42 2.66", "Hf 2.36 4.62 2.97", "O 5.27 9.41 3.21", "O 7.81 3.84 3.27", "O 8.85 8.93 3.43", "O 2.20 1.27 3.47", "O 4.67 0.38 3.49", "O 4.07 3.40 3.54", "Hf 6.89 8.08 3.77", "Hf 3.54 8.28 4.03", "O 2.85 6.37 4.05", "O 7.08 1.65 4.33", "Hf 8.83 10.96 4.38", "Hf 5.40 11.09 4.68", "O 5.89 4.58 4.84", "O 5.23 7.53 4.91", "O 3.44 10.22 4.92", "O 2.12 4.17 5.15", "O 7.71 6.83 5.15", "O 7.10 9.76 5.22", "Hf 7.57 3.32 5.40", "Hf 4.18 3.46 5.69", "O 3.55 1.52 5.80", "O 2.71 8.07 5.96", "Hf 2.02 6.14 6.03", "Hf 6.03 6.24 6.33", "O 8.93 11.02 6.51", "O 4.07 5.45 6.57", "O 5.89 2.77 6.60", "O 5.13 10.58 6.81", "O 0.95 2.04 6.82", "O 7.70 4.99 6.88", "Hf 3.18 9.74 7.08", "Hf 7.18 9.86 7.33", "O 6.49 7.92 7.40", "O 3.34 3.28 7.65", "Hf 2.65 1.35 7.72", "Hf 6.65 1.47 7.98", "O 2.13 6.22 8.18", "O 8.88 9.16 8.24", "O 4.70 0.63 8.24", "O 3.94 8.43 8.45", "O 5.76 5.76 8.49", "O 0.90 0.18 8.55", "Hf 3.80 4.96 8.73", "Hf 7.81 5.07 9.03", "O 7.12 3.13 9.10", "O 6.28 9.68 9.26", "Hf 5.65 7.75 9.37", "Hf 2.26 7.89 9.66", "O 2.73 1.45 9.84", "O 2.12 4.37 9.91", "O 7.71 7.03 9.91", "O 6.39 0.99 10.14", "O 4.60 3.67 10.14", "O 3.94 6.63 10.21", "Hf 4.43 0.11 10.38", "Hf 1.00 0.24 10.68", "O 2.75 9.56 10.73", "O 6.98 4.84 11.00", "Hf 6.29 2.92 11.02", "Hf 2.94 3.13 11.29", "O 5.76 7.81 11.52", "O 5.16 10.82 11.57", "O 7.63 9.93 11.58", "O 0.98 2.27 11.63", "O 2.02 7.37 11.79", "O 4.56 1.80 11.85", "Hf 7.47 6.59 12.09", "Hf 4.02 6.79 12.40", "O 3.37 4.81 12.43", "O 7.42 0.13 12.63", "Hf 9.29 9.35 12.73", "Hf 5.93 9.45 12.90", "O 3.93 8.79 13.10", "O 5.73 5.95 13.27", "O 6.34 2.70 13.32", "O 8.22 5.19 13.39", "O 7.63 8.21 13.42", "O 2.76 2.61 13.46", "Hf 0.88 1.72 13.64", "O 7.04 10.95 13.88", "Hf 4.62 1.77 14.01", "O 2.02 0.24 14.28", "Hf 2.54 4.59 14.34", "O 3.12 6.62 14.39", "Hf 6.50 4.53 14.48", "O 5.73 8.94 15.05", "O 2.05 9.42 15.05", "O 4.54 3.82 15.06", "O 0.81 3.33 15.07", "Hf 4.01 10.13 15.63", "O 5.62 1.02 15.73", "Hf 7.46 10.19 15.77", "O 6.93 5.84 15.84", "Hf 2.13 7.37 16.11", "O 2.12 5.35 16.23", "Hf 5.80 7.33 16.47", "O 7.67 8.21 16.65", "O 2.72 2.61 16.70", "O 5.73 10.79 16.72", "O 3.85 8.31 16.80", "O 0.82 0.35 16.85", "O 6.42 3.18 17.01", "Hf 1.01 3.84 17.21", "Hf 4.37 3.75 17.38", "O 4.93 5.74 17.48", "O 8.28 10.42 17.69", "Hf 6.52 1.19 17.71", "Hf 2.56 0.98 18.03", "O 2.07 7.40 18.26", "O 4.51 1.76 18.32", "O 5.90 7.88 18.49", "O 2.71 4.33 18.53", "O 7.66 5.22 18.54", "O 0.85 2.20 18.60", "Hf 7.86 8.73 18.82", "Hf 3.80 8.53 19.09", "O 4.48 10.44 19.11", "O 5.25 3.96 19.38", "Hf 5.92 5.85 19.43", "Hf 1.93 5.71 19.74", "O 6.43 1.02 19.90", "O 2.11 9.27 19.97", "O 3.90 6.59 19.98", "O 2.79 1.43 20.20", "O 7.03 9.98 20.20", "O 7.65 7.05 20.28", "Hf 4.75 2.29 20.46", "Hf 0.73 2.15 20.75", "O 1.36 4.08 20.86", "O 4.63 8.74 21.02", "Hf 5.31 10.67 21.08", "Hf 8.71 10.57 21.39", "O 5.82 5.79 21.57", "O 0.84 0.15 21.63", "O 6.43 2.83 21.66", "O 2.21 6.23 21.87", "O 3.96 3.56 21.87", "O 4.62 0.61 21.94", "Hf 4.16 7.07 22.14", "Hf 7.56 6.95 22.39", "O 8.26 8.89 22.46", "O 1.57 2.32 22.71", "Hf 2.27 4.25 22.78", "Hf 5.67 4.14 23.04", "O 5.21 10.59 23.23", "O 5.87 7.65 23.30", "O 7.62 4.98 23.30", "O 3.40 8.38 23.51", "O 8.99 11.05 23.54", "O 4.01 5.42 23.60", "Hf 1.12 0.64 23.79", "Hf 4.52 0.53 24.09", "O 5.20 2.47 24.15", "O 8.47 7.12 24.31", "Hf 9.10 9.06 24.42", "Hf 5.08 8.92 24.71", "O 2.18 4.15 24.89", "O 2.80 1.23 24.97", "O 7.04 9.77 24.97", "O 5.93 4.62 25.19", "O 7.72 1.93 25.20", "O 3.40 10.18 25.27", "Hf 7.90 5.49 25.43", "Hf 3.91 5.36 25.74", "O 4.58 7.25 25.79", "O 5.35 0.77 26.06", "Hf 6.03 2.68 26.08", "Hf 1.97 2.48 26.35", "O 8.98 9.00 26.57", "O 2.17 5.98 26.63", "O 7.12 6.88 26.64", "O 3.93 3.33 26.68", "O 5.32 9.44 26.85", "O 7.76 3.81 26.91", "Hf 7.27 10.22 27.14", "Hf 3.31 10.02 27.46", "O 1.55 0.79 27.48", "O 4.90 5.47 27.69", "Hf 5.46 7.46 27.79", "Hf 8.82 7.36 27.96", "O 3.41 8.02 28.16", "O 9.01 10.86 28.32", "O 5.98 2.90 28.37", "O 4.10 0.41 28.45", "O 7.11 8.60 28.47", "O 2.16 3.00 28.52", "Hf 4.03 3.88 28.70", "O 7.71 5.86 28.94", "Hf 7.70 3.84 29.06", "O 2.90 5.36 29.33", "Hf 2.37 1.01 29.40", "O 4.21 10.19 29.44", "Hf 5.82 1.07 29.54", "O 9.02 7.87 30.10", "O 5.29 7.39 30.11"]}, "run_times": ["search for the boundary's low forms, on the learned potential NEP89 (in LAMMPS) and the learned potential PET-MAD, 4 runs: 2,210 to 3,285 s each on 16 vCPUs (AMD EPYC, Intel Xeon).", "r²SCAN relaxation of the bulk, in our DFT code (12 atoms): 27 s on 16 vCPUs (AMD EPYC).", "r²SCAN relaxation of one form of the boundary, with single points of it and of the perfect crystal, in our DFT code, 3 runs (216 atoms): 420 to 608 s each on 16 vCPUs (AMD EPYC 9755, Intel Xeon, Intel Xeon 6975P-C).", "r²SCAN single points of the bicrystal and the perfect crystal, in our DFT code, 3 runs (216 atoms): 448 to 814 s each on 32 vCPUs (AMD EPYC 9755, Intel Xeon).", "search for the weakest cut, on the learned potential PET-MAD (216 atoms): 326 s on 16 vCPUs (Intel Xeon).", "r²SCAN relaxation and single point of the cleaved cell, in our DFT code, 2 runs (216 atoms): 1,368 to 1,498 s each on 32 vCPUs (AMD EPYC 9755, Intel Xeon).", "search for the weakest cut, by annealing on formal charges and then on the learned potential PET-MAD (216 atoms): 284 s on 16 vCPUs (Intel Xeon).", "r²SCAN relaxation and single point of the cleaved cell, in our DFT code, 2 runs (216 atoms): 44 to 46 s each on one H100.", "HSE06 relaxation of the bulk, in our DFT code (12 atoms): 187 s on 16 vCPUs (AMD EPYC).", "HSE06 single points of the bicrystal and the perfect crystal, in our DFT code (216 atoms): 184 s on one H100.", "HSE06 single point of the cleaved cell, in our DFT code (216 atoms): 181 s on one H100.", "PBEsol relaxation of the bulk, in our DFT code (12 atoms): 27 s on 16 vCPUs (AMD EPYC).", "PBEsol single points of the bicrystal and the perfect crystal, in our DFT code (216 atoms): 460 s on 16 vCPUs (Intel Xeon).", "PBEsol single point of the cleaved cell, in our DFT code (216 atoms): 21 s on one H100.", "search for the perfect crystal's weakest flat cut, on the learned potential PET-MAD (108 atoms): 300 s on 8 vCPUs (AMD EPYC).", "r²SCAN relaxation and single point of the cleaved cell, in our DFT code (108 atoms): 900 s on 16 vCPUs (Intel Xeon Platinum 8259CL)."]}